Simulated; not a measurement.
{"formula": "MgZnO2", "space_group": "Pna2_1", "property": "band gap under pressure", "method": {"name": "r²SCAN, from cells of slightly less and more volume with the shape and atoms relaxed, at 0 K", "program": "dft", "known_error": "In our tests of r²SCAN on nine mostly stiff crystals without moments, the gap's dE/d ln V was on average 1.0 eV from the measured one and its dE/dP 7 meV per GPa, though a soft crystal's error per GPa can be many times that."}, "notes": ["The remaining notes are on the crystal's structure and ground state.", "The gap in r²SCAN is typically 20 to 30% too narrow, by our tests."], "structure": {"cell": {"a": 5.644, "b": 6.494, "c": 5.154}, "sites": [["Mg", "4a", 0.0863, 0.1249, 0], ["Zn", "4a", 0.0825, 0.6251, -0.0002], ["O", "4a", 0.083, 0.1232, 0.6164], ["O", "4a", 0.0825, 0.6267, 0.6142]], "relaxed_in": "r²SCAN", "starting_structure": "a calculated one from the Alexandria database"}, "values": {"gap_slope_with_pressure_meV_per_GPa": 25.6, "gap_slope_with_log_volume_eV": -3.49, "least_direct_gap_slope_with_log_volume_eV": -3.49, "hydrostatic_bulk_modulus_GPa": 136}, "ground_state": {"method": "r²SCAN", "program": "dft", "energy_above_hull_meV_per_atom": 52, "band_gap_eV": 2.72, "magnetic_order": "none"}, "notes_on_the_results": {"notes": ["With 2% less and more volume (steps of 0.02 in ln V), and the shape and atoms relaxed, the pressure changes by +2.84 and −2.62 GPa, which is a bulk modulus of 136 GPa. Each 1% of volume changes a by 0.29%, b by 0.31% and c by 0.40%.", "The r²SCAN gap changes by +70 meV when squeezed and by −69 meV when stretched, so dE/d ln V is −3.49 eV and dE/dP is 25.6 meV per GPa.", "The gap stays direct, so the least direct gap has nearly the same slope."]}, "run_times": {"this_property": ["r²SCAN relaxation in a fixed cell, 8 runs (16 atoms, 200 k-points): from 10 s (1 step) to 20 s (4 steps) on 16 vCPUs (AMD EPYC), summing to 2.1 min.", "r²SCAN single point with band energies, 3 runs (16 atoms, 48 k-points, bands at 42 k-points): 14 to 16 s each on 4 vCPUs (AMD EPYC), summing to 45 s.", "Together these used 37 vCPU-minutes."]}}